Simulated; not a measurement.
{"formula": "MnV2O6", "space_group": "C2/m", "property": "band gap", "method": {"name": "HSE06, without phonons or spin–orbit coupling", "program": "dft", "known_error": "In our tests on 44 magnetic insulators of 3d metals, HSE06 missed the measured gap, mostly an edge of absorption, by 0.7 eV on average, and was usually too wide."}, "notes": ["The least direct gap is taken within one spin.", "HSE06's band edges were sought on its k-mesh, at points where the ground state's bands lie at or near their edges, and where its own levels pointed to a narrower gap. So a place that symmetry doesn't fix is usually taken from those bands, and is only rough.", "Coordinates of k are in the reciprocal axes of the conventional cell.", "The remaining notes are on the crystal's structure and ground state.", "r²SCAN+U can choose the wrong magnetic order, or give one to a crystal that really has none."], "caution": "The crystal's structure or ground state is in some doubt; see the notes after the results.", "values": {"band_gap_eV": 2.19, "gap_type": "indirect", "valence_top_at": "zone-boundary point k = (1, 0, −0.5)", "conduction_bottom_at": "zone-boundary point k = (0, 0, 0.5)", "least_direct_gap_eV": 2.33, "least_direct_gap_at": "near k = (0.54, 0.38, −0.52)", "sizes_of_the_largest_moments_within_atomic_spheres_μB": {"Mn": 4.13, "V": 0.12}}, "measured": ["Measured: band gap 1.31 eV (powder, diffuse reflectance).", "Measured: smallest direct gap 1.44 eV (powder, diffuse reflectance)."], "structure": {"cell": {"a": 9.324, "b": 3.505, "c": 6.741, "beta": 112.88}, "sites": [["Mn", "2a", 0, 0, 0], ["V", "4i", 0.1891, 0, 0.6483], ["O", "4i", 0.0328, 0, 0.7125], ["O", "4i", 0.3062, 0, 0.435], ["O", "4i", 0.3439, 0, 0.8837]], "relaxed_in": "r²SCAN+U (U = 1.7 eV on Mn and 1 eV on V)", "starting_structure": "a measured one from the Crystallography Open Database"}, "ground_state": {"method": "r²SCAN+U", "program": "dft", "energy_above_hull_meV_per_atom": 0, "band_gap_eV": 1.28, "magnetic_order": "ferromagnetic", "kind_of_order_is_decided_in_this_method": false}, "notes_on_the_results": {"notes": ["Both edges belong to the majority spin.", "The remaining notes are on the crystal's structure and ground state.", "The magnetic order is undecided, since the lowest states are too close to rank with confidence.", "The gap depends on the order: in r²SCAN+U and on the same k-points, another state, with opposed spins and no net moment, has a gap that is 0.29 eV wider."]}, "run_times": {"this_property": ["HSE06 single point with band energies (9 atoms, 81 k-points, bands at 6 k-points, spin-polarised): 62 s on 16 vCPUs (AMD EPYC)."]}}